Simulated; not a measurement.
{"formula": "CsGdO2", "space_group": "P6_3/mmc", "property": "refractive index and optical absorption", "method": {"name": "r²SCAN by independent particles, moved to HSE06's gap, without excitons, local fields, phonons or spin–orbit coupling", "program": "dft", "known_error": "We have no test on magnets, and in our tests on 54 other crystals with direct gaps over 1.2 eV, it missed the refractive index measured below the gap by 3% on average."}, "notes": ["In a magnet one shift for all transitions is crude, and those within an ion's own shell, which colour many such crystals, are missing. r²SCAN misplaces the f levels of Gd, so the transitions from or to them are unreliable.", "The remaining notes are on the crystal's structure and ground state.", "The gap in r²SCAN is typically 20 to 30% too narrow, by our tests.", "r²SCAN can choose the wrong magnetic order, or give one to a crystal that really has none."], "caution": "Some of these results are doubtful; see the notes after them.", "values": {"refractive_index_at_long_wavelengths": 1.95, "electronic_permittivity": 3.79, "refractive_index_at_589_nm": 1.99, "refractive_index_at_589_nm_by_polarisation": {"across c": 2.0, "along c": 1.95}, "birefringence_at_long_wavelengths": 0.054, "birefringence_at_589_nm": 0.055, "abbe_number": 35, "onset_of_direct_absorption_at_1_per_μm_eV": 4.41, "onset_above_band_gap_eV": 0.21, "onset_of_direct_absorption_at_10_per_μm_eV": 5.42, "direct_absorption_at_589_nm_per_μm": 0, "efficiency_of_an_ideal_solar_cell_0.5_μm_thick_by_direct_absorption_percent": 0.0}, "structure": {"cell": {"a": 3.589, "c": 13.691}, "sites": [["Cs", "2c", "1/3", "2/3", 0.25], ["Gd", "2a", 0, 0, 0], ["O", "4f", "1/3", "2/3", 0.5834]], "relaxed_in": "r²SCAN", "starting_structure": "a calculated one from the Materials Project"}, "ground_state": {"method": "r²SCAN", "program": "dft", "energy_above_hull_meV_per_atom": 0, "magnetic_order": "antiferromagnetic"}, "notes_on_the_results": {"notes": ["Every transition is moved up by 0.96 eV, which makes the least direct gap 4.20 eV, as in HSE06. That is also its band gap.", "The transition across r²SCAN's least direct gap is weak: its Kane energy 2|p|²/m is 0.03 eV, as a mean over polarisations (0.05 across c and 0.00 along c). The first transition at that point whose mean Kane energy is 1 eV or more lies 1.21 eV higher.", "Some polarisation reaches 1 per μm at 4.36 eV, and at 4.59 eV all of them do, a spread of 0.23 eV. By axis, it is first reached at 4.58 eV across c and 4.36 eV along c.", "Up to 11 eV, the mean ε₂, smoothed by 0.1 eV, has peaks of 4.0 at 7.6 eV and 4.2 at 9.2 eV.", "The order of its spins splits polarisations that the given structure makes alike, so the spread of the onsets is unsure, and the birefringence may owe something to that order.", "The onsets share the error of HSE06's gap. In our tests on crystals other than halides to which it gave 4 to 6 eV, HSE06 missed 14 measured band gaps by 0.4 eV on average, nearly always too narrow, and 28 edges of absorption by as much, either way."]}, "run_times": {"this_property": ["HSE06 single point with band energies (16 atoms, 24 k-points, bands at 6 k-points, spin-polarised): 50 s on 16 vCPUs (AMD EPYC).", "r²SCAN single point with independent-particle optics (16 atoms, 162 k-points, 186 bands, k·p interpolation between the k-points, spin-polarised): 1.7 min on 16 vCPUs (Intel Xeon).", "r²SCAN single point with independent-particle optics (16 atoms, 162 k-points, 1 k-point for the optics, 77 empty bands, spin-polarised): 74 s on 16 vCPUs (Intel Xeon).", "Together these used 60 vCPU-minutes."]}}